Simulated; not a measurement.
{"formula": "CoTa8Se8", "space_group": "Pnma", "property": "barrier to an atom's migration", "of": {"atom": "Se", "mechanism": "vacancy", "path": "the easiest"}, "method": {"name": "r²SCAN in a supercell, on paths from nudged elastic bands in the learned potential PET-OMat", "program": "The DFT code, with UPET 0.3.1 and ASE 3.30 for the paths", "known_error": ""}, "notes": ["The barrier is the least energy, above the lowest form of one isolated vacancy, at which the hops that were found join into an endless path. The energy to make the vacancy, its binding to other defects, and zero-point motion are left out.", "The supercell has 272 atoms and repeats every 13.8 Å, with the crystal's lattice held. The vacancy is neutral, since the crystal is a metal.", "The potential's own figures and the size corrections come from structures that the learned potential PET-OMat relaxed and DFT didn't. The potential was trained on PBE.", "Each energy has its own size correction, for the strain between the defect and its periodic copies, which the potential finds in a cell of 544 atoms.", "The limiting hop is that of DFT's path, and needn't be the one that sets the potential's own barrier.", "PET-OMat takes no spins as input, and learned mostly from parallel ones.", "An element's sites are numbered in the order in which the structure lists them.", "The search follows a limited number of forms and hops, and can miss a lower path.", "Fixed settings of the search for hops, unless a run says otherwise: BFGS relaxes the defect's forms to 0.015 eV/Å or for 150 steps, whichever comes first. Each hop is first relaxed halfway along, in up to 5 of the roomiest ways past the atoms in between. Only hops that may bear on a barrier, and a few more, get a band, by one of those ways. Another way gets one only if its middle lies below that band's top, so a lower way can be missed. A band starts with 5 to 9 images between its ends, and has springs of 1 eV/Å² and the improved tangent. FIRE moves it to 0.3 eV/Å or for 25 steps, and then, with its top image climbing and looser limits for the others, to 0.04 eV/Å or for 80 steps. A band that passes a resting place is split there. A top image that hasn't settled is then moved on its own, by BFGS. A hop is given up if its ends relax to other places, if over 0.12 eV/Å is left on its top image, or if an atom jumps over 2.2 Å between images. In a larger cell BFGS relaxes each form and saddle to 0.01 eV/Å or for 110 steps, with a saddle kept from moving along its unstable mode, or along its band if none is found. It counts as lost there if its fastest atom's distance to one of its 4 nearest neighbours changes by over 0.3 Å. Any band still running 120 minutes into the search is stopped, and so is any relaxation at 180 minutes.", "Fixed settings of the denser bands in PET-OMat: up to 12 hops that still have no saddle, and may decide the easiest path or the barrier that was asked for, get such bands from two starts, and keep the lower. Those have 7 to 35 images between their ends, whatever number the run has set, and springs of 5 eV/Å². FIRE moves them whole for up to 250 steps, and only then do their top images climb, by BFGS. They are given up 220 minutes into the search, and in this potential the search's other two limits on time are 180 minutes longer than usual.", "Fixed settings of DFT's correction of a hop: it takes up to 10 quasi-Newton steps, which start from the potential's force constants and move no atom over 0.2 Å. They end once the next is predicted to change the energy by under 0.02 eV, or 0.06 after the last that is allowed, and that change is added. A saddle whose first forces reach 0.15 eV/Å (rms) is also tested by a step off it, if any step is left.", "The values leave out spin–orbit coupling."], "caution": "Some of these results are doubtful; see the notes after them.", "structure": {"cell": {"a": 22.833, "b": 3.441, "c": 17.065}, "sites": [["Co", "4c", 0.0569, 0.25, 0.2063], ["Ta", "4c", 0.0143, 0.25, 0.8352], ["Ta", "4c", 0.0444, 0.25, 0.0386], ["Ta", "4c", 0.1676, 0.25, 0.2896], ["Ta", "4c", 0.2472, 0.25, 0.5445], ["Ta", "4c", 0.313, 0.25, 0.9341], ["Ta", "4c", 0.3774, 0.25, 0.6549], ["Ta", "4c", 0.4396, 0.25, 0.816], ["Ta", "4c", 0.4514, 0.25, 0.1977], ["Se", "4c", 0.0286, 0.25, 0.5889], ["Se", "4c", 0.1004, 0.25, 0.4218], ["Se", "4c", 0.1161, 0.25, 0.7652], ["Se", "4c", 0.1615, 0.25, 0.0461], ["Se", "4c", 0.2642, 0.25, 0.389], ["Se", "4c", 0.2708, 0.25, 0.7076], ["Se", "4c", 0.3314, 0.25, 0.0853], ["Se", "4c", 0.4278, 0.25, 0.4291]], "relaxed_in": "r²SCAN", "starting_structure": "a calculated one from the Materials Project"}, "values": {"barrier_eV": 2.14, "path_crosses_the_crystal": "along b", "hops_calculated_in_DFT": [{"between": "Se1 and Se1", "length_Å": 3.44, "direction": "along b", "saddle_above_the_lowest_form_eV": 2.14}, {"between": "Se3 and Se3", "length_Å": 3.44, "direction": "along b", "saddle_above_the_lowest_form_eV": 2.15}, {"between": "Se8 and Se4", "length_Å": 3.33, "saddle_above_the_lowest_form_eV": 2.27}, {"between": "Se8 and Se3", "length_Å": 3.43, "saddle_above_the_lowest_form_eV": 2.32}, {"between": "Se2 and Se1", "length_Å": 3.42, "saddle_above_the_lowest_form_eV": 2.39}, {"between": "Se6 and Se6", "length_Å": 3.44, "direction": "along b", "saddle_above_the_lowest_form_eV": 2.74}], "energy_above_the_lowest_form_eV": {"Se2": 0.0, "Se8": 0.02}, "neighbours_of_the_moving_atom": {"at_the_limiting_saddle": "1 Ta at 2.36 Å and 2 Se at 2.89 to 3.22 Å", "nearest_other_atom_there": "Ta at 3.05 Å", "nearest_Ta_there_had_they_not_moved": "2.08 Å", "nearest_Ta_when_it_is_on_its_lattice_site": "3 at 2.58 Å"}, "size_correction_in_the_barrier_eV": -0.01, "by_the_learned_potential_alone": {"barrier_eV": 1.83, "energies_along_the_limiting_hop_without_size_correction_eV": [0.31, 0.59, 1.25, 1.77, 1.97, 1.78, 1.27, 0.6, 0.31], "limiting_hop_bows_by_Å": 0.2}}, "ground_state": {"method": "r²SCAN", "program": "dft", "energy_above_hull_meV_per_atom": 0, "magnetic_order": "antiferromagnetic"}, "notes_on_the_results": {"notes": ["As the potential relaxes it, without DFT, the vacancy is lowest at Se8. It is 0.10 eV higher at Se2, 0.31 eV higher at Se1, 0.39 eV higher at Se3 and 0.65 eV higher at Se7.", "The potential's figures are counted from its own lowest form, which it puts 0.10 eV below the one that is lowest in r²SCAN.", "The search found no way from Se2 onto the endless path that is as low as the path itself, whose forms lie about 0.3 eV or more above that one. That difference is part of the barrier, which therefore suits vacancies that have had time to settle among their forms. One that is already on the path moves more easily.", "The supercell's net moment is 0.1 μB with the vacancy at rest, and 0.2 at the saddle. Each was started from one pattern of spins, and other states of the spins or orbitals, which weren't searched, could shift the barrier.", "On the potential's vacancy and saddle, r²SCAN found forces of 0.07 eV/Å (rms). Relaxing them in r²SCAN moved atoms by up to 0.07 Å. That took 1 step for the vacancy and 1 step for the saddle.", "Of 36 candidate hops, the potential has a finished band for 21. The search dropped 6 of the 36 beforehand, for lying over about 5 eV halfway or for sliding to another resting place. With no correction for the cell's size, it has the limiting hop's top at 1.97 eV. The lowest hops that this calculation left to the potential are one from Se1 to Se3, of 3.61 Å along ⟨102⟩, with its top at 2.34 eV; one from Se7 to Se7, of 3.44 Å along b, at 2.45 eV; one from Se2 to Se7, of 3.63 Å, at 2.51 eV. Those with no finished band include one from Se1 to Se1, of 3.72 Å, whose roughly relaxed middle lies at 3.90 eV.", "No barrier is given for all three directions, since a calculation of the supercell couldn't be completed.", "In the supercell the potential has 1.83 eV for the saddle that limits its own easiest path, and on the same structures, with no atom moved, a second potential, MACE-MPA-0, has 1.34 eV.", "The remaining notes are on the crystal's structure and ground state.", "DFT often gives a metal weak moments that the real one lacks, so this one's may not be real."]}, "run_times": {"this_property": ["The learned potential PET-OMat, relaxations and nudged elastic bands for a vacancy's hops, then single points of the smaller cell in MACE-MPA-0 (271 atoms, at least 21 paths, minima and saddles relaxed again with 543 atoms): 31 min on 16 vCPUs (AMD EPYC).", "The learned potential PET-OMat, finite-difference Hessian to precondition DFT's steps, 8 runs (271 atoms): 4.6 to 8.1 min each on 4 vCPUs, summing to 52 min.", "r²SCAN single point, 20 runs (271 atoms, 12 k-points, spin-polarised): 17 min to 1.9 h each on 32 vCPUs, summing to 13 h.", "Together these used 436 vCPU-hours."]}}